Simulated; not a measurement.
{"material": "amorphous Ti₅₄Ta₄₆ oxide", "family": "optical oxide films and glasses", "design": {"base": "Ti", "second": "Ta", "second_percent": 46, "third": null, "third_percent": 0, "fourth": null, "fourth_percent": 0}, "nominal_atomic_percent": {"O": 69.04, "Ta": 14.24, "Ti": 16.72}, "method": "One cell of this glass, which learned potentials quenched from the melt and DFT then relaxed. One cell's values scatter about the glass's. Springs kept the hot anions from pairing. So fast a quench leaves more disorder than a real glass has, and the composition may really crystallise or unmix. VASP then calculated the cells in r²SCAN+rVV10 at one k-point, without spin. A cell counts as relaxed if no force is over 0.15 eV/Å. A learned potential proposes how the ions follow a strain or a field, and directions in which it slides are pinned. That can leave one cell's modulus a fifth too high. The moduli are Voigt's averages, an upper bound. Neighbours are counted within 1.32 times the cation's usual distance to its three nearest anions, and their means are over the cations. The mean bond length averages each kind of bond's median. The formation energy is from the elements' crystals and molecules, whose runs had their own cutoff and k-meshes, with no correction. The electrons' responses are plain r²SCAN's. The spectrum is of independent electrons on a finer mesh, with the empty bands raised by HSE06's shift. Tauc's line is fitted where α is 30,000 to 200,000 per cm, and no gap is given where it ends well below the cells' lowest transitions. The index is at 633 nm, from ε∞ in a finite field, with that spectrum's dispersion.", "check_against_measurements": {"summary": "Against measurements on dense films and bulk glasses of oxides and oxynitrides, this method's mean error, and its root-mean-square error in a change, were: density 1% low and 5% (45 cases); Young's modulus 18% low and 21% (29 cases); index 1% high and 3% (34 cases); dielectric constant κ 3% low and 37% (76 cases); Tauc gap 13% low and 23% (31 cases, and 1 with no value). Over amorphous materials of all sorts, they were 1% high and 2% for 50 bond lengths, and 1% high and 13% for 53 coordination numbers. No formation energy or thermal conductivity was compared.", "properties": {"density": {"bar": "met", "least_change_taken_as_resolved": "12%"}, "Young's modulus": {"bar": "missed, with an error in a change of 21% (23% among films), against a bar of 11% and 64% for predicting no change", "least_change_taken_as_resolved": "26%"}, "refractive index": {"bar": "missed, with an error in a change of 4.1% among films, against a bar of 3.5% and 19% for predicting no change", "least_change_taken_as_resolved": "7%"}, "dielectric constant κ": {"bar": "missed, with an error in a change of 37% (45% among films), against a bar of 15% and 90% for predicting no change", "least_change_taken_as_resolved": "57%"}, "Tauc gap": {"bar": "missed, with an error in a change of 23%, against a bar of 9% and 39% for predicting no change", "least_change_taken_as_resolved": "26%"}, "mean bond length": {"bar": "missed, with an error in a change of 2.7% among films, against a bar of 2% and 22% for predicting no change", "least_change_taken_as_resolved": "4%"}, "mean coordination number": {"bar": "missed, with an error in a change of 13% (15% among films), against a bar of 10% and 69% for predicting no change", "least_change_taken_as_resolved": "17%"}}}, "atoms_in_the_cell": {"O": 69, "Ta": 14, "Ti": 17}, "density_g_per_cm3": 6.123, "youngs_modulus_gpa": 127.218, "mean_coordination": 5.71, "mean_bond_length_angstrom": 1.946, "formation_energy_ev_per_atom": -3.161, "bulk_modulus_gpa": 102.732, "shear_modulus_gpa": 49.172, "failures": [], "structure_from_the_learned_potential": {"cubic_cell_side_angstrom": 10.66, "positions_angstrom": {"O": [[10.48, 7.555, 0.379], [1.842, 4.323, 6.883], [4.797, 5.008, 6.93], [7.271, 7.691, 0.278], [6.884, 8.09, 2.899], [4.299, 9.783, 2.169], [0.802, 6.314, 5.109], [2.348, 7.341, 3.177], [8.79, 5.304, 0.304], [3.924, 3.2, 10.354], [8.763, 7.259, 8.973], [10.619, 1.012, 4.236], [4.096, 4.814, 1.793], [9.113, 9.713, 1.253], [5.802, 5.389, 3.845], [9.852, 4.107, 5.977], [0.704, 3.483, 4.168], [6.762, 2.09, 0.129], [2.483, 9.508, 8.845], [9.485, 1.556, 10.242], [3.25, 5.36, 9.072], [0.155, 3.65, 1.217], [3.781, 2.624, 7.708], [5.733, 5.201, 10.362], [3.249, 5.219, 4.607], [0.497, 4.83, 9.482], [8.358, 5.901, 3.634], [1.959, 6.241, 0.684], [6.784, 4.139, 1.928], [4.145, 7.468, 9.622], [0.13, 5.881, 2.535], [6.722, 10.641, 1.833], [6.466, 6.714, 8.127], [1.304, 1.393, 1.827], [4.712, 2.085, 2.055], [4.632, 7.224, 1.544], [6.631, 2.436, 7.555], [1.974, 8.891, 0.806], [4.674, 0.585, 8.647], [3.952, 10.613, 6.156], [5.417, 9.442, 10.399], [6.584, 0.035, 6.608], [5.67, 10.23, 4.324], [8.035, 4.715, 8.453], [9.868, 2.6, 7.799], [1.685, 1.731, 6.104], [2.915, 0.518, 3.662], [1.534, 1.712, 9.103], [0.886, 9.652, 2.752], [9.153, 1.248, 2.204], [9.089, 6.672, 5.816], [4.833, 8.526, 7.431], [0.956, 7.258, 8.485], [9.087, 3.643, 3.432], [9.788, 8.142, 3.182], [7.864, 10.198, 9.832], [3.211, 0.566, 0.183], [8.588, 9.818, 4.455], [10.222, 0.324, 6.953], [2.943, 6.811, 6.92], [1.728, 9.091, 5.462], [8.618, 9.077, 7.273], [8.592, 1.83, 5.823], [6.776, 2.177, 3.755], [4.301, 7.736, 4.708], [7.308, 4.279, 5.607], [4.563, 2.505, 5.374], [6.894, 7.992, 5.639], [10.454, 9.773, 9.423]], "Ta": [[5.517, 3.287, 0.863], [7.449, 5.992, 9.842], [8.143, 3.492, 7.044], [5.779, 8.847, 1.451], [2.353, 7.357, 5.185], [8.44, 10.6, 6.149], [3.536, 3.995, 6.093], [3.747, 5.956, 0.257], [10.034, 5.232, 4.411], [2.527, 10.551, 1.786], [0.78, 7.691, 2.119], [10.51, 1.089, 8.771], [10.625, 2.468, 2.654], [5.136, 1.447, 6.917]], "Ti": [[4.271, 9.379, 8.979], [1.601, 5.54, 8.259], [7.251, 3.995, 3.691], [8.075, 0.777, 0.519], [10.639, 2.271, 5.732], [8.08, 7.378, 7.133], [2.337, 0.202, 5.288], [5.325, 9.033, 5.584], [8.81, 8.736, 10.307], [1.15, 8.564, 9.674], [5.71, 0.918, 3.096], [10.608, 5.282, 0.505], [9.776, 10.192, 2.979], [4.568, 6.61, 7.951], [3.341, 1.799, 9.44], [4.363, 6.044, 3.291], [8.112, 7.663, 4.085]]}}, "structure_relaxed_by_dft": {"cubic_cell_side_angstrom": 10.647, "positions_angstrom": {"O": [[10.457, 7.528, 0.379], [1.835, 4.32, 6.875], [4.807, 5.004, 6.927], [7.248, 7.681, 0.293], [6.852, 8.074, 2.918], [4.292, 9.747, 2.168], [0.807, 6.294, 5.128], [2.34, 7.327, 3.178], [8.77, 5.305, 0.324], [3.919, 3.211, 10.346], [8.747, 7.25, 8.983], [10.568, 0.998, 4.218], [4.085, 4.807, 1.81], [9.083, 9.69, 1.257], [5.808, 5.409, 3.847], [9.852, 4.083, 5.958], [0.714, 3.471, 4.15], [6.738, 2.067, 0.154], [2.471, 9.533, 8.812], [9.469, 1.551, 10.234], [3.233, 5.346, 9.061], [0.147, 3.648, 1.18], [3.782, 2.629, 7.692], [5.696, 5.198, 10.344], [3.255, 5.246, 4.634], [0.466, 4.835, 9.445], [8.349, 5.899, 3.599], [1.93, 6.217, 0.697], [6.773, 4.169, 1.904], [4.103, 7.467, 9.606], [0.136, 5.86, 2.556], [6.712, 10.614, 1.836], [6.457, 6.74, 8.138], [1.33, 1.405, 1.844], [4.678, 2.071, 2.068], [4.621, 7.208, 1.534], [6.632, 2.448, 7.558], [1.983, 8.873, 0.792], [4.672, 0.593, 8.638], [3.96, 10.59, 6.163], [5.408, 9.441, 10.379], [6.592, 0.028, 6.618], [5.662, 10.228, 4.322], [8.023, 4.745, 8.429], [9.848, 2.604, 7.809], [1.684, 1.732, 6.091], [2.908, 0.494, 3.678], [1.536, 1.731, 9.09], [0.878, 9.644, 2.715], [9.151, 1.246, 2.184], [9.072, 6.662, 5.787], [4.839, 8.515, 7.422], [0.948, 7.259, 8.464], [9.08, 3.641, 3.416], [9.787, 8.125, 3.193], [7.855, 10.17, 9.8], [3.226, 0.563, 0.179], [8.557, 9.796, 4.434], [10.221, 0.316, 6.944], [2.951, 6.822, 6.928], [1.711, 9.075, 5.443], [8.632, 9.05, 7.267], [8.585, 1.822, 5.82], [6.789, 2.183, 3.736], [4.3, 7.739, 4.709], [7.315, 4.279, 5.584], [4.583, 2.504, 5.367], [6.895, 7.984, 5.64], [10.454, 9.771, 9.439]], "Ta": [[5.493, 3.276, 0.884], [7.429, 5.975, 9.848], [8.15, 3.49, 7.033], [5.793, 8.825, 1.442], [2.355, 7.338, 5.183], [8.442, 10.573, 6.139], [3.535, 3.98, 6.098], [3.733, 5.947, 0.254], [10.021, 5.239, 4.39], [2.54, 10.533, 1.79], [0.78, 7.678, 2.109], [10.504, 1.084, 8.763], [10.621, 2.477, 2.627], [5.149, 1.439, 6.91]], "Ti": [[4.269, 9.378, 8.965], [1.583, 5.54, 8.238], [7.245, 4.011, 3.676], [8.068, 0.764, 0.515], [10.624, 2.269, 5.708], [8.074, 7.358, 7.138], [2.346, 0.184, 5.307], [5.321, 9.017, 5.585], [8.8, 8.715, 10.299], [1.173, 8.569, 9.649], [5.717, 0.921, 3.102], [10.597, 5.287, 0.485], [9.76, 10.188, 2.986], [4.563, 6.59, 7.949], [3.34, 1.799, 9.432], [4.357, 6.036, 3.282], [8.101, 7.653, 4.085]]}}, "run_times": ["melt and quench on the learned potential PET-MAD-S 1.6 (with VASP's single points, to correct its pressure), 6 runs (97 to 100 atoms): 6,139 to 10,941 s each on 4 vCPUs (AMD EPYC).", "r²SCAN+rVV10 relaxation in VASP, 6 runs (97 to 100 atoms): 467 to 6,680 s each on 16 vCPUs (AMD EPYC, Intel Xeon).", "r²SCAN response to a field in VASP, 4 runs (97 to 100 atoms): 965 to 3,062 s each on 16 vCPUs (AMD EPYC, Intel Xeon).", "r²SCAN+rVV10 force constants in VASP, 4 runs (97 to 100 atoms): 601 to 1,209 s each on 16 vCPUs (AMD EPYC, Intel Xeon).", "r²SCAN+rVV10 elastic constants in VASP, 6 runs (97 to 100 atoms): 786 to 1,702 s each on 16 vCPUs (AMD EPYC, Intel Xeon).", "HSE06 levels in VASP, 4 runs (97 to 100 atoms): 278 to 344 s each on 16 vCPUs (AMD EPYC).", "r²SCAN optical spectrum in VASP, 4 runs (97 to 100 atoms): 575 to 1,080 s each on 16 vCPUs (AMD EPYC, Intel Xeon)."]}